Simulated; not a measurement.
{"formula": "Na4CeAc3S8", "space_group": "R-3m", "property": "effective masses", "method": {"name": "r²SCAN+rVV10 without spin–orbit coupling or phonons, as the bare bands' conductivity masses, averaged over each edge's carriers at 300 K", "program": "The DFT code and BoltzTraP2 26.3.1"}, "notes": ["A carrier's mass is the harmonic mean over directions.", "The distance to the next band is the least at one k-point, among the states within 0.1 eV of the edge.", "A density-of-states mass is that of one band with both spins which would hold as many carriers.", "Spin–orbit coupling on its heavy atoms can change the masses markedly.", "The moments are held in their order, which a real crystal may have lost at 300 K. Another order, even of nearly the same energy, can halve or double a heavy mass.", "Values are capped at 50 mₑ. A heavier mass is only rough, and the interpolation's noise can make it far too light.", "The calculated cell is nearly 4 copies of a smaller one. That folds the bands, so the next band can be the same one, brought from another wavevector.", "The remaining notes are on the crystal's structure and ground state.", "r²SCAN leaves the 4f electron of trivalent Ce at the Fermi level, which can make an insulator a metal. A partly filled 4f shell has several states in r²SCAN, and a calculation can end in one that is up to 0.1 eV per atom above the lowest.", "r²SCAN+rVV10 can choose the wrong magnetic order, or give one to a crystal that really has none."], "caution": "Some of these results are doubtful; see the notes after them.", "values": {"electron_mass_mₑ": 13, "electron_masses_by_direction_mₑ": {"in the ab plane": 9.2, "along c": 48}, "electron_density_of_states_mass_mₑ": 10, "effective_density_of_conduction_states_at_300_K_per_cm3": 8.1e+20, "distance_to_the_next_conduction_band_of_its_spin_eV": 0.01, "distance_to_the_conduction_bottom_of_the_other_spin_eV": 0.09, "hole_mass_mₑ": "over 50", "hole_masses_by_direction_mₑ": {"in the ab plane": "over 50", "along c": "over 50"}, "hole_density_of_states_mass_mₑ": 18, "effective_density_of_valence_states_at_300_K_per_cm3": 1.9e+21, "distance_to_the_next_valence_band_of_its_spin_eV": 1.88, "distance_to_the_valence_top_of_the_other_spin_eV": 1.87}, "structure": {"cell": {"a": 8.6, "c": 19.739}, "sites": [["Na", "3a", 0, 0, 0], ["Na", "9e", 0.5, 0, 0], ["Ce", "3b", 0, 0, 0.5], ["Ac", "9d", 0.5, 0, 0.5], ["S", "6c", 0, 0, 0.2491], ["S", "18h", 0.1621, 0.8379, 0.5807]], "relaxed_in": "r²SCAN+rVV10", "starting_structure": "a calculated one from the Alexandria database"}, "ground_state": {"method": "r²SCAN+rVV10", "program": "dft", "energy_above_hull_meV_per_atom": 10, "magnetic_order": "ferromagnetic", "kind_of_order_is_decided_in_this_method": false}, "notes_on_the_results": {"notes": ["Holes: 2100 mₑ in the ab plane and 12000 along c, with a harmonic mean of 2800. Their density-of-states mass, that of one band with both spins which would hold as many carriers as all their valleys do, is 18.2 mₑ. At the edge's own wavevector, the next band of its spin lies 1.91 eV lower. Among the states within 0.1 eV of the edge, that vertical distance falls to about 1.88 eV. The other spin's edge lies about 1.87 eV lower.", "The gap of these bands, 1.03 eV, is well under HSE06's, 3.20, so their edges may be other states than the real ones, or have other shapes.", "The conduction band may be cerium's 4f, which r²SCAN misplaces.", "The remaining notes are on the crystal's structure and ground state.", "The magnetic order is undecided, since the lowest states are too close to rank with confidence. The spins lie 8.2 Å or more apart and hardly couple, so they would be paramagnetic at all but the lowest temperatures.", "Beside the open 4f shell of trivalent Ce, the gap in r²SCAN+rVV10 usually opens at the 4f levels, and one of this size was typically a third of HSE06's in our tests."], "on_the_method": {"known_error": "We have no test on magnets or on bands as narrow as its electrons' and holes', whose masses depend strongly on the functional, and whose real carriers often hop as small polarons."}}, "run_times": {"this_property": ["r²SCAN+rVV10 single point with band energies, 5 runs (16 atoms, 128 k-points, spin-polarised): from 47 s (bands at 19 k-points) to 2.6 min (bands at 320 k-points) on 16 vCPUs (Intel Xeon), summing to 8.6 min.", "BoltzTraP2, band interpolation and Boltzmann transport (16 atoms, 10 bands, 196 irreducible k-points): 4 s on 4 vCPUs (AMD EPYC).", "Together these used 2.3 vCPU-hours."]}}